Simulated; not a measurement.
{"formula": "C2H5N4Cl", "space_group": "P2_1", "property": "band gap", "method": {"name": "HSE06, without phonons or spin–orbit coupling, but for the values that name the coupling", "program": "dft", "known_error": "In our tests on crystals of molecules or rare-gas atoms, HSE06's gap was 2 to 4.6 eV narrower than our G₀W₀'s and 3.8 narrower than one measured band gap, though 0.3 above one edge of absorption."}, "notes": ["Coordinates of k are in the reciprocal axes of the conventional cell."], "values": {"band_gap_eV": 5.19, "gap_type": "indirect, but nearly direct", "valence_top_at": "zone-boundary point k = (0.5, 0.5, −0.5)", "conduction_bottom_at": "zone-boundary point k = (0.5, 0, −0.5)", "least_direct_gap_eV": 5.21, "least_direct_gap_at": "zone-boundary point k = (0.5, 0, −0.5)", "band_gap_with_spin_orbit_eV": 5.17}, "structure": {"cell": {"a": 4.969, "b": 7.049, "c": 7.39, "beta": 90.3}, "sites": [["C", "2a", 0.0472, 0, 0.354], ["C", "2a", 0.0664, 0.8299, 0.2649], ["H", "2a", 0.1771, 0.0647, 0.4535], ["H", "2a", 0.2104, 0.7151, 0.2698], ["H", "2a", 0.2678, 0.7125, 0.6818], ["H", "2a", 0.3164, 0.2446, 0.072], ["H", "2a", 0.333, 0.0865, 0.9013], ["N", "2a", 0.1512, 0.3255, 0.8459], ["N", "2a", 0.1766, 0.5824, 0.7119], ["N", "2a", 0.2127, 0.1827, 0.9672], ["N", "2a", 0.3026, 0.478, 0.8325], ["Cl", "2a", 0.4611, 0.4221, 0.3209]], "relaxed_in": "r²SCAN+rVV10", "starting_structure": "a measured one from the Crystallography Open Database"}, "ground_state": {"method": "r²SCAN+rVV10", "program": "dft", "energy_above_hull_meV_per_atom": 339, "band_gap_eV": 4.14, "magnetic_order": "none"}, "notes_on_the_results": {"notes": ["The gap with spin–orbit coupling is HSE06's, less the 0.02 eV that the coupling takes from the gap in r²SCAN on this structure.", "The remaining notes are on the crystal's structure and ground state.", "Another structure of this formula, a measured one (COD 4504589) in space group P2_1/c, made of separate Cl and C₂H₅N₄ groups whose atoms are bonded differently, lies 57 meV per atom below the crystal."]}, "run_times": {"this_property": ["HSE06 single point with band energies (24 atoms, 24 k-points, bands at 4 k-points): 15 s on 16 vCPUs (AMD EPYC).", "r²SCAN single point (24 atoms, 40 k-points): 9 s on 4 vCPUs (AMD EPYC).", "r²SCAN single point (24 atoms, 144 k-points): 12 s on 16 vCPUs (AMD EPYC).", "r²SCAN single point with band energies (24 atoms, 40 k-points, bands at 68 k-points): 11 s on 16 vCPUs (AMD EPYC).", "r²SCAN single point with band energies (24 atoms, 40 k-points, bands at 5 k-points): 10 s on 4 vCPUs (AMD EPYC).", "r²SCAN+SOC single point with band energies (24 atoms, 40 k-points, with a search for the band edges over many further k-points): 41 s on 16 vCPUs (AMD EPYC).", "Together these used 22 vCPU-minutes.", "Of these, the runs added for a study of the band edges with spin–orbit coupling (methods run: r²SCAN, r²SCAN+SOC) used 18 vCPU-minutes.", "A calculation may also rest on runs that weren't added for it."]}}